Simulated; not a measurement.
{"reaction": "Al(vinyl)3 → Al(vinyl)2 + vinyl", "what": "Loss of vinyl from trivinylaluminium as a radical, in the gas", "ligands": {"vinyl": "vinyl"}, "about": "Each species is calculated as one uncharged molecule in vacuum, in its lowest form found, whatever its form in a real solid, liquid or vapour. Molecules are chosen to fill series, and some have never been made.", "series": ["Loss of vinyl from M(vinyl)3 as a radical, in the gas", "Loss of X from AlX3 as a radical, in the gas", "Loss of vinyl from Al(vinyl)Z2 as a radical, in the gas"], "method": {"program": "The DFT code, in Gaussian basis sets, with all electrons and scalar relativity (X2C).", "structures": "Shapes, conformers and spins were searched with the learned potential OrbMol-v2. The lowest few of each spin were then relaxed in PBE0-D3(BJ), which also gave the harmonic vibrations. That used x2c-TZVPPall on C and H, and the energies' basis on other atoms.", "energies": "Single points on those structures, each with a search for lower electronic states, in x2c-TZVPPall (quadruple zeta from K on) with added diffuse functions, and with no counterpoise correction. Open shells are unrestricted, and so is a singlet where that lowers it. Each species has the spin that is lowest in ωB97M-V, which is the main method. ωB97M(2) is a double hybrid.", "CCSD(T)": "On restricted Hartree–Fock orbitals, in x2c-TZVPPall, plus MP2's change on going to x2c-QZVPPall with added diffuse functions. Hf to Hg instead have cc-pwCVTZ-PP and cc-pwCVQZ-PP, with core potentials. The valence is correlated, with any shells just under it, and the rest is frozen. It isn't extrapolated to a complete basis.", "thermal_terms": "An ideal gas at 1 bar, of rigid rotors with PBE0-D3(BJ)'s unscaled harmonic vibrations. The entropy of modes under about 100 cm⁻¹ is damped by Grimme's formula. Only one conformer counts, so entropies and free energies of floppy molecules are rough. All the methods share these terms, and the spin–orbit shift.", "charges_and_bond_orders": "Intrinsic charges and spin populations come from the DFT code's own form of intrinsic atomic orbitals, and bond orders are Wiberg–Mayer indices in similar orbitals.", "spin_orbit_coupling": "Only degenerate radicals' first-order lowering is counted, from their PBE0 orbitals, or for a free atom from the DFT code's built-in PBE atom."}, "check_against_measurements": "This reaction counts as unchecked, as the check had too few cases like it. On 36 measured main-group bond enthalpies (nearly all to H, halogens or alkyls, and none of them to Ga or In), ωB97M-V is off by a mean of 10 kJ/mol (3.1%), and passes the marks that were set beforehand.", "check_of_the_search": "Of 139 random reactions that were searched again, with 2.5 times the effort and other random starts, 0 of 263 species and 2 of 32 saddles came out over 4 kJ/mol lower. The largest fall in a barrier was 41 kJ/mol (13%). The reaction enthalpies moved by a mean of 0.1 kJ/mol (0.04%). That leaves out 1 whose repeat hadn't ended.", "products_less_reactants": {"enthalpy_at_298_K_kJ_per_mol": {"ωB97M-V": 397.2, "PBE0-D3(BJ)": 368.9, "r²SCAN-D4": 357.0, "ωB97M(2)": 392.1, "CCSD(T)": 385.8}, "agreement": "The 5 values agree on its sign. They span 40 kJ/mol, or 10% of ωB97M-V's.", "its_parts_kJ_per_mol": {"ωB97M-V electronic energy": 411.0, "spin–orbit shift": 0.0, "PBE0-D3(BJ) zero-point energy": -16.7, "heating to 298 K": 2.9}, "PBE0-D3(BJ)_entropy_at_298_K_J_per_mol_K": 180, "ωB97M-V_Gibbs_energy_at_1_bar_kJ_per_mol": {"298 K": 344, "500 K": 306, "700 K": 269}, "D3(BJ)_dispersion's_part_of_PBE0's_value_kJ_per_mol": 8.5}, "the_broken_bond_in_PBE0-D3(BJ)": {"ligand": "vinyl", "distances_Å": {"Al–C": 1.943}, "bond_order": 0.84, "relaxed_force_constant_N_per_m": 245, "ligand's_intrinsic_charge_e": -0.35, "ligand's_Bader_charge_e": -0.77, "electronic_energy_to_part_the_unrelaxed_fragments_kJ_per_mol": 408, "their_relaxation_afterwards_kJ_per_mol": {"the rest": -2, "the ligand": -24}}, "ceilings_on_the_rate": {"method": "A rough ceiling, as no path was searched: the equilibrium constant, times the rate at which the two products would rejoin if every collision of hard spheres 5 Å across did so, and at most kT/h. A barrier to rejoining, a change of spin or the need to line up makes the real rate lower, perhaps by powers of ten. It's the forward rate alone, in the high-pressure limit, so a small molecule at a reactor's pressure can be far slower, and a surface far faster. The rates aren't checked against measurements, and an error of 10 kJ/mol changes one 8-fold at 300 °C. The methods share their entropies, whose error can be tenfold too, and isn't in the spread.", "200 °C": {"log10_of_the_rate_per_s": {"ωB97M-V": -24.4, "PBE0-D3(BJ)": -21.3, "r²SCAN-D4": -20.0, "ωB97M(2)": -23.8, "CCSD(T)": -23.2}, "spread_across_methods_in_powers_of_ten": 4.4, "in_ωB97M-V": {"set_by": "the products' parting", "ΔH_kJ_per_mol": 396, "log10_of_the_prefactor_of_exp(−ΔH/RT)_per_s": 19.3}}, "300 °C": {"log10_of_the_rate_per_s": {"ωB97M-V": -16.8, "PBE0-D3(BJ)": -14.2, "r²SCAN-D4": -13.1, "ωB97M(2)": -16.3, "CCSD(T)": -15.7}, "spread_across_methods_in_powers_of_ten": 3.7, "in_ωB97M-V": {"set_by": "the products' parting", "ΔH_kJ_per_mol": 396, "log10_of_the_prefactor_of_exp(−ΔH/RT)_per_s": 19.3}}, "400 °C": {"log10_of_the_rate_per_s": {"ωB97M-V": -11.4, "PBE0-D3(BJ)": -9.2, "r²SCAN-D4": -8.3, "ωB97M(2)": -11.0, "CCSD(T)": -10.5}, "spread_across_methods_in_powers_of_ten": 3.1, "in_ωB97M-V": {"set_by": "the products' parting", "ΔH_kJ_per_mol": 395, "log10_of_the_prefactor_of_exp(−ΔH/RT)_per_s": 19.2}}}, "species": [{"species": "Al(vinyl)3", "name": "trivinylaluminium", "formula": "C6H9Al", "spin": "singlet", "starts_relaxed": {"by the learned potential": 48, "by DFT, until clearly higher": 2}, "in_PBE0-D3(BJ)": {"bonds_to_the_centre": [{"ligand": "vinyl", "count": 3, "distances_Å": {"Al–C": 1.943}, "bond_order": 0.84, "relaxed_force_constant_N_per_m": 245, "ligand's_intrinsic_charge_e": -0.35}], "angles_degrees": {"C–Al–C": [120]}, "centre's_charge_e": {"intrinsic": 1.05, "Bader": 2.31}, "dipole_moment_D": 0.0, "highest_filled_level_eV": -7.77, "orbital_gap_eV": 6.24, "zero_point_energy_kJ_per_mol": 330.7, "entropy_at_298_K_J_per_mol_K": 397, "strongest_harmonic_infrared_bands_[cm⁻¹,km/mol]": [[503, 101], [695, 259], [1012, 137], [1442, 71], [3104, 87]], "atoms_Å": "Al 0.000 0.000 0.000; C -0.326 2.468 1.420; C 0.408 1.832 0.503; H -1.169 1.991 1.914; H -0.130 3.493 1.729; H 1.229 2.401 0.069; C -1.785 -2.187 0.498; C -1.490 -0.928 0.833; H -2.610 -2.740 0.942; H -1.208 -2.734 -0.243; H -2.131 -0.471 1.588; C 2.109 -0.281 -1.920; C 1.082 -0.904 -1.337; H 2.376 0.744 -1.672; H 2.738 -0.752 -2.673; H 0.900 -1.929 -1.659"}}, {"species": "Al(vinyl)2", "name": "divinylaluminium", "formula": "C4H6Al", "spin": "doublet", "⟨S²⟩_in_ωB97M-V": 0.751, "starts_relaxed": {"by the learned potential": 32, "by DFT, until clearly higher": 3}, "in_PBE0-D3(BJ)": {"bonds_to_the_centre": [{"ligand": "vinyl", "count": 2, "distances_Å": {"Al–C": 1.955}, "bond_order": 0.87, "relaxed_force_constant_N_per_m": 226, "ligand's_intrinsic_charge_e": -0.34}], "angles_degrees": {"C–Al–C": [119]}, "centre's_charge_e": {"intrinsic": 0.68, "Bader": 1.52}, "centre's_intrinsic_spin_population": 0.86, "dipole_moment_D": 0.36, "highest_filled_level_eV": -5.27, "orbital_gap_eV": 3.32, "zero_point_energy_kJ_per_mol": 217.9, "entropy_at_298_K_J_per_mol_K": 344, "strongest_harmonic_infrared_bands_[cm⁻¹,km/mol]": [[598, 44], [649, 123], [1016, 61], [1435, 43], [3111, 62]], "atoms_Å": "Al 0.000 0.000 0.000; C 0.264 2.764 -0.840; C 0.918 1.639 -0.544; H 0.770 3.680 -1.139; H -0.821 2.824 -0.796; H 2.007 1.673 -0.615; C 0.489 -2.745 0.804; C 1.050 -1.595 0.422; H 1.069 -3.635 1.038; H -0.589 -2.851 0.902; H 2.140 -1.582 0.353"}}, {"species": "vinyl", "name": "vinyl radical", "formula": "C2H3", "smiles": "[CH]=C", "spin": "doublet", "⟨S²⟩_in_ωB97M-V": 0.762}], "run_times": ["search over shapes, conformers and spins, with the learned potential OrbMol-v2, 3 runs (5 to 16 atoms): 14 to 242 s each on 4 vCPUs (AMD EPYC).", "PBE0-D3(BJ) relaxations and vibrations, in the DFT code (16 atoms): 124 s on 8 vCPUs (AMD EPYC).", "single points in four functionals, with PBE0's charges and bond orders, in the DFT code (16 atoms): 76 s on 8 vCPUs (AMD EPYC).", "PBE0-D3(BJ) relaxations and vibrations, in the DFT code, 2 runs (5 to 11 atoms): 19 to 235 s each on 4 vCPUs (AMD EPYC).", "single points in four functionals, with PBE0's charges and bond orders, in the DFT code, 2 runs (5 to 11 atoms): 16 to 99 s each on 4 vCPUs (AMD EPYC).", "CCSD(T) in a triple-zeta basis, and MP2 in a quadruple-zeta one, in the DFT code (16 atoms): 134 s on 16 vCPUs (AMD EPYC).", "CCSD(T) in a triple-zeta basis, and MP2 in a quadruple-zeta one, in the DFT code (11 atoms): 132 s on 8 vCPUs (AMD EPYC).", "CCSD(T) in a triple-zeta basis, and MP2 in a quadruple-zeta one, in the DFT code (5 atoms): 8 s on 4 vCPUs (AMD EPYC).", "PBE0-D3(BJ) single points of the two unrelaxed fragments, in the DFT code (11 atoms): 13 s on 4 vCPUs (AMD EPYC)."]}